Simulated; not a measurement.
{"formula": "Na3PS4", "space_group": "I-43m", "property": "Bader charges", "method": {"name": "r²SCAN, with Bader's analysis of the density", "program": "our DFT code", "known_error": "In our tests on over 100 crystals, our DFT code's and VASP's mean charges of an element differed by 0.01 e in the median, and by about 0.3 e at most, in perchlorates, where our DFT code's match a calculation with all the electrons."}, "notes": ["A Bader charge is not an oxidation state: in a salt it's usually smaller, and in an alloy it also counts how the atoms share the space.", "Our own script averages the atoms' charges, and gives any maximum of the density on a bond between two like atoms of a non-metal or metalloid to those atoms.", "The remaining notes are on the crystal's structure and ground state.", "The gap in r²SCAN is typically 20 to 30% too narrow, by our tests."], "values": {"mean_charges_e": {"Na": 0.87, "P": 1.46, "S": -1.02}, "mean_basin_volumes_Å3": {"Na": 9.9, "P": 10.4, "S": 32.4}}, "structure": {"cell": {"a": 6.977}, "sites": [["Na", "6b", 0, 0.5, 0.5], ["P", "2a", 0, 0, 0], ["S", "8c", 0.1705, 0.1705, 0.1705]], "relaxed_in": "r²SCAN", "starting_structure": "a calculated one from the Open Quantum Materials Database"}, "ground_state": {"method": "r²SCAN", "program": "our DFT code", "energy_above_hull_meV_per_atom": 6, "magnetic_order": "none"}, "notes_on_the_results": {"notes": ["The remaining notes are on the crystal's structure and ground state.", "The crystal lies 6 meV per atom above another structure of this formula, a measured one (COD 7229732) in space group P-42_1c."]}, "run_times": {"this_property": ["Our DFT code, r²SCAN single point with Bader charges (8 atoms, 6×6×6 k-mesh): 6 s on 4 vCPUs (AMD EPYC)."]}}